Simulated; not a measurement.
{"formula": "LaPt3Cu2", "space_group": "P6/mmm", "property": "Bader charges", "method": {"name": "r²SCAN, with Bader's analysis of the density", "program": "our DFT code", "known_error": "In our tests on over 100 crystals, our DFT code's and VASP's mean charges of an element differed by 0.01 e in the median, and by about 0.3 e at most, in perchlorates, where our DFT code's match a calculation with all the electrons."}, "notes": ["A Bader charge is not an oxidation state: in a salt it's usually smaller, and in an alloy it also counts how the atoms share the space.", "Our own script averages the atoms' charges, and gives any maximum of the density on a bond between two like atoms of a non-metal or metalloid to those atoms.", "Electrons between the atoms, as in an electride, count as an atom's unless the density has a maximum there.", "The values leave out spin–orbit coupling."], "structure": {"cell": {"a": 5.431, "c": 4.071}, "sites": [["La", "1a", 0, 0, 0], ["Pt", "3g", 0.5, 0, 0.5], ["Cu", "2c", "1/3", "2/3", 0]], "relaxed_in": "r²SCAN", "starting_structure": "a calculated one from the Open Quantum Materials Database"}, "values": {"mean_charges_e": {"La": 1.75, "Pt": -0.69, "Cu": 0.16}, "mean_basin_volumes_Å3": {"La": 20.5, "Pt": 20.0, "Cu": 11.8}}, "ground_state": {"method": "r²SCAN", "program": "our DFT code", "energy_above_hull_meV_per_atom": 0, "magnetic_order": "none"}, "run_times": {"this_property": ["Our DFT code, r²SCAN single point with Bader charges (6 atoms, 972 k-points): 15 s on 4 vCPUs (AMD EPYC)."]}}